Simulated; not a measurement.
{"formula": "K2Cu3(SeO3)4", "space_group": "P-1", "property": "effective masses", "method": {"name": "r²SCAN without spin–orbit coupling or phonons, as the bare bands' conductivity masses, averaged over each edge's carriers at 300 K", "program": "The DFT code and BoltzTraP2 26.3.1", "known_error": "We have no test on magnets or on bands as narrow as its electrons' and holes', whose masses depend strongly on the functional, and whose real carriers often hop as small polarons."}, "notes": ["A carrier's mass is the harmonic mean over directions.", "The distance to the next band is the least at one k-point, among the states within 0.1 eV of the edge.", "The moments are held in their order, which a real crystal may have lost at 300 K. Another order, even of nearly the same energy, can halve or double a heavy mass.", "Values are capped at 50 mₑ. A heavier mass is only rough, and the interpolation's noise can make it far too light.", "The remaining notes are on the crystal's structure and ground state.", "r²SCAN can choose the wrong magnetic order, or give one to a crystal that really has none."], "caution": "Some of these results are doubtful; see the notes after them.", "structure": {"cell": {"a": 5.435, "b": 7.232, "c": 8.376, "alpha": 96.68, "beta": 108.44, "gamma": 92.81}, "sites": [["K", "2i", 0.1483, 0.5804, 0.2894], ["Cu", "1a", 0, 0, 0], ["Cu", "2i", 0.3971, 0.7424, 0.776], ["Se", "2i", 0.1983, 0.1352, 0.4186], ["Se", "2i", 0.427, 0.1885, 0.8728], ["O", "2i", 0.0508, 0.7245, 0.6101], ["O", "2i", 0.1148, 0.9707, 0.2421], ["O", "2i", 0.2714, 0.2128, 0.0308], ["O", "2i", 0.272, 0.7606, 0.9705], ["O", "2i", 0.3751, 0.3769, 0.7773], ["O", "2i", 0.4426, 0.2785, 0.3986]], "relaxed_in": "r²SCAN", "starting_structure": "a calculated one from the Materials Project"}, "values": {"electron_mass_mₑ": "over 50", "electron_masses_by_direction_mₑ": {"at 2° from [110]": 21, "at 16° from the normal to the ab plane": "over 50", "at 21° from [1−10]": "over 50"}, "electron_density_of_states_mass_mₑ": 16, "effective_density_of_conduction_states_at_300_K_per_cm3": 1.6e+21, "distance_to_the_next_conduction_band_of_its_spin_eV": 0.11, "hole_mass_mₑ": 27, "hole_masses_by_direction_mₑ": {"at 21° from a": 16, "at 6° from [101]": 29, "at 10° from the normal to the ac plane": "over 50"}, "hole_density_of_states_mass_mₑ": 12, "effective_density_of_valence_states_at_300_K_per_cm3": 1e+21, "distance_to_the_next_valence_band_of_its_spin_eV": 0.32}, "ground_state": {"method": "r²SCAN", "program": "dft", "energy_above_hull_meV_per_atom": 0, "magnetic_order": "antiferromagnetic"}, "notes_on_the_results": {"notes": ["Electrons: 21.2 mₑ at 2° from [110], 150 at 16° from the normal to the ab plane and 450 at 21° from [1−10], with a harmonic mean of 54. Their density-of-states mass, with all bands and valleys, is 16.1 mₑ. At the edge's own wavevector, the next band of its spin lies 0.13 eV higher. Among the states within 0.1 eV of the edge, that vertical distance falls to about 0.11 eV.", "Holes: 16.1 mₑ at 21° from a, 28.9 at 6° from [101] and 71 at 10° from the normal to the ac plane, with a harmonic mean of 27.0. Their density-of-states mass, with all bands and valleys, is 11.9 mₑ. At the edge's own wavevector, the next band of its spin lies 0.34 eV lower. Among the states within 0.1 eV of the edge, that vertical distance falls to about 0.32 eV.", "The gap of these bands, 1.16 eV, is well under HSE06's, 3.59, but HSE06 can overstate the gaps of such compounds, so either may be the nearer.", "The magnetic cell is twice as large as the crystal's primitive cell. That folds the bands, so the next band can be the same one, brought from another wavevector.", "The remaining notes are on the crystal's structure and ground state.", "Without a U, the gap in r²SCAN of a compound with moments on an open d shell can be several times too narrow."]}, "run_times": {"this_property": ["r²SCAN single point with band energies, 7 runs (42 atoms, 80 k-points, spin-polarised): from 60 s (bands at 1 k-point) to 4.4 min (bands at 160 k-points) on 16 vCPUs (AMD EPYC), summing to 18 min.", "BoltzTraP2, band interpolation and Boltzmann transport (42 atoms, 14 bands, 51 irreducible k-points): 5 s on 4 vCPUs (AMD EPYC).", "Together these used 4.8 vCPU-hours."]}}